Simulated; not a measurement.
{"formula": "FeV3O8", "space_group": "Cm", "property": "electronic permittivity and Born charges", "method": {"name": "HSE06 perturbation theory, with the ions held, on the structure from r²SCAN+U (U = 2.5 eV on Fe and 1 eV on V), in its magnetic order and averaged over that order's domains", "program": "dft", "known_error": "In our tests of HSE06 on 15 magnetic insulators, beside four in which it gave no value or didn't finish, the electronic permittivity was typically 6% from the measured one, and no crystal's mean error was much over 10%, except in two compounds of Eu, whose values were 20 and 51% too high."}, "notes": ["The indices and the reflectance, at normal incidence, hold well below the gap and above the vibrations, and the polarisability is by Clausius and Mossotti's relation. A single permittivity is a mean over directions, and the single index and the reflectance follow from the mean electronic permittivity. The principal indices are listed lowest first, and the birefringence is their spread.", "Tensors have x along a and y in the plane of a and b, and a Born tensor is that of the atom at its site's listed position, with a row for each direction of the field. An element's sites are numbered in the structure's order.", "The structure's stability wasn't tested in HSE06.", "The remaining notes are on the crystal's structure and ground state.", "In our tests on oxides, the gap in r²SCAN with a U missed measured ones by 0.5 eV on average, and was about as often too wide as too narrow.", "r²SCAN+U can choose the wrong magnetic order, or give one to a crystal that really has none."], "caution": "Some of these results are doubtful; see the notes after them.", "values": {"electronic_permittivity": 5.7, "refractive_index": 2.39, "principal_refractive_indices": [2.246, 2.38, 2.526], "birefringence": 0.279, "reflectance_below_the_gap": 0.168, "electronic_polarisability_Å3_per_formula_unit": 20.1, "electronic_permittivity_tensor": [[6.16, 0, 0.5], [0, 5.66, 0], [0.5, 0, 5.27]], "born_charges_e": [{"site": "Fe", "mean": 4.36, "tensor": [[4.76, 0, -0.29], [0, 4.02, 0], [0.19, 0, 4.29]]}, {"site": "V1", "mean": 5.4, "tensor": [[4.91, 0, 1.3], [0, 6.49, 0], [0.8, 0, 4.81]]}, {"site": "V2", "mean": 5.22, "tensor": [[5.3, 0, 1.3], [0, 5.63, 0], [0.58, 0, 4.74]]}, {"site": "V3", "mean": 4.55, "tensor": [[4.46, 0, 0.02], [0, 4.2, 0], [0.6, 0, 4.99]]}, {"site": "O1", "mean": -1.93, "tensor": [[-0.67, 0, -0.52], [0, -0.92, 0], [-0.16, 0, -4.19]]}, {"site": "O2", "mean": -2.69, "tensor": [[-4.79, 0, -0.77], [0, -1.06, 0], [-0.85, 0, -2.22]]}, {"site": "O3", "mean": -2.02, "tensor": [[-3.55, 0, -0.93], [0, -0.64, 0], [-0.74, 0, -1.88]]}, {"site": "O4", "mean": -2.1, "tensor": [[-0.88, 0, -0.37], [0, -0.75, 0], [-0.38, 0, -4.68]]}, {"site": "O5", "mean": -2.77, "tensor": [[-2.47, 0, 0.22], [0, -3.37, 0], [0.19, 0, -2.47]]}, {"site": "O6", "mean": -2.77, "tensor": [[-2.56, 0, -0.11], [0, -5.01, 0], [-0.31, 0, -0.75]]}, {"site": "O7", "mean": -2.69, "tensor": [[-2.2, 0, -0.11], [0, -4.79, 0], [0.01, 0, -1.08]]}, {"site": "O8", "mean": -2.56, "tensor": [[-2.3, 0, 0.26], [0, -3.8, 0], [0.09, 0, -1.57]]}]}, "structure": {"cell": {"a": 11.943, "b": 3.742, "c": 6.453, "beta": 106.49}, "sites": [["Fe", "2a", 0, 0, 0], ["V", "2a", 0.1088, 0, 0.5807], ["V", "2a", 0.303, 0, 0.0138], ["V", "2a", 0.4109, 0, 0.5895], ["O", "2a", 0.0773, 0, 0.3173], ["O", "2a", 0.1552, 0, 0.9489], ["O", "2a", 0.2607, 0, 0.6668], ["O", "2a", 0.3491, 0, 0.3227], ["O", "2a", 0.4611, 0, 0.9414], ["O", "2a", 0.5773, 0, 0.6117], ["O", "2a", 0.8397, 0, 0.0186], ["O", "2a", 0.9522, 0, 0.6481]], "relaxed_in": "r²SCAN+U (U = 2.5 eV on Fe and 1 eV on V)", "starting_structure": "a calculated one from the Alexandria database"}, "ground_state": {"method": "r²SCAN+U", "program": "dft", "energy_above_hull_meV_per_atom": 25, "magnetic_order": "antiferromagnetic"}, "notes_on_the_results": {"notes": ["For one entry of the Born tensor of the site O3, r²SCAN+U gives −1.16 e and HSE06 gives −3.55 e. So large a difference is rare in our runs, and either calculation's Born charges may be far off, as may any figure that rests on them.", "Where the gap without exact exchange is narrow or closed, as it is here, HSE06's electronic permittivity can be far off.", "The remaining notes are on the crystal's structure and ground state.", "Another structure of this formula, one from Alexandria in space group P-1, lies 6 meV per atom below the crystal.", "In its magnetic order, a distortion shifts atoms by up to 0.01 Å, which is averaged out in the structure that is given."]}, "run_times": {"this_property": ["HSE06 single point (24 atoms, 36 k-points, spin-polarised): 11 min on 16 vCPUs (Intel Xeon).", "HSE06 DFPT permittivity and Born charges with their ground state (24 atoms, 36 k-points, further k-points of its own for the field's response, spin-polarised): 5.8 min on 32 vCPUs (AMD EPYC).", "Together these used 6.0 vCPU-hours."]}}